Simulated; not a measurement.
{"formula": "Sc3Ru3Ge2P", "space_group": "P-62m", "property": "electron–phonon coupling and superconductivity", "method": {"name": "An attempt at harmonic phonons and their coupling to the electrons by linear response in r²SCAN, without spin–orbit coupling, and then at the isotropic Eliashberg equations, with an assumed μ* of 0.13, the conventional value (arXiv:cond-mat/9604124), which we take at the phonons' root mean square energy", "program": "dft", "known_error": "In our tests, several metals that have been made had an imaginary phonon in PBEsol, and of the 48 that didn't, three had one in r²SCAN."}, "notes": ["The DFT code relaxed the crystal again in r²SCAN, where its volume is the same. Linear response gave its harmonic phonons and their coupling to the electrons, on a mesh that stands for a supercell 17 Å wide. The electrons' smearing of 0.4 eV, with which the phonons were calculated, can hide a weak charge-density wave. For the sums over the Fermi surface, the phonons and their coupling were interpolated onto a much denser mesh."], "caution": "Some of these results are doubtful; see the notes after them.", "structure": {"cell": {"a": 6.858, "c": 3.465}, "sites": [["Sc", "3f", 0.3975, 0, 0], ["Ru", "3g", 0.7614, 0, 0.5], ["Ge", "2d", "1/3", "2/3", 0.5], ["P", "1a", 0, 0, 0]], "relaxed_in": "r²SCAN", "starting_structure": "a calculated one from the Open Quantum Materials Database"}, "values": {"electron_phonon_coupling_lambda": null, "superconducting_temperature_K": null}, "ground_state": {"method": "r²SCAN", "program": "dft", "energy_above_hull_meV_per_atom": 13, "magnetic_order": "none"}, "notes_on_the_results": {"notes": ["No value is given. Its phonons are real at the calculated wavevectors but come out imaginary between them, as they do in a crystal that is nearly unstable, or on a mesh that is too coarse. There were 2 runs, in which the phonons' mesh, the k-points and the Fermi surface's mesh stood for supercells of the following widths. At 14, 27 and 82 Å, a calculated phonon was imaginary, at 1.1i meV. At 17, 35 and 104 Å, some phonons came out imaginary between the calculated wavevectors, and λ was 0.62. No larger mesh was tried, by our limits on a calculation's memory and time.", "The run's numbers follow all the same. They may be far off.", "Coupling: λ = 0.62, with 0.38 states per eV per atom at r²SCAN's Fermi level. The phonons that couple have a logarithmic mean of 13.9 meV and a root mean square of 19.0 meV, so λ⟨ω²⟩ = 226 meV². That product goes inversely as the mass of the atoms that move, so it weighs light atoms most, and compares the strength of scattering only between crystals of like masses. The highest phonon is 53.5 meV.", "Phonons under 11.3 meV give half of λ. By wavevector, the 32% of the zone that couples most strongly gives half. The three lowest of the 27 branches give 56%. By the atoms that move, Sc gives 0.11, Ru gives 0.36, Ge gives 0.09 and P gives 0.07.", "Transition: the isotropic Eliashberg equations give 2.7 K with an assumed repulsion of μ* = 0.13 at the phonons' root mean square energy, 3.8 K with 0.10 and 1.8 K with 0.16. McMillan's formula gives 3.0 K, and Allen and Dynes's 3.1 K.", "The anisotropic equations, which let the gap vary over the Fermi surface as it can in a clean crystal, and follow the density of states away from the Fermi level, give 3.2 K. At a quarter of that temperature, the middle 90% of the states at the Fermi level have gaps of 0.35 to 0.64 meV, a spread of 65% of their mean.", "The coupling makes the electrons 1 + λ = 1.62 times as heavy, and with that their heat capacity over the temperature is γ = 13.11 mJ/(mol K²) per formula unit. The bands alone give a plasma energy of E = 4.0 eV and a Fermi speed of v = 0.51 × 10⁶ m/s, in the mean over directions. Without defects, the London penetration depth is then ħc√(1 + λ)/E = 63 nm. Mitrović's fit gives a superconducting gap of Δ = 0.412 meV for the isotropic transition, and so a coherence length of ħv/(πΔ(1 + λ)) = 158 nm.", "With an eighth of the points on the mesh for the Fermi surface, λ comes out within 1%, and the transition within 0.1 K. The full mesh's density of states is within 3% of the converged one. These numbers are from the run at 17, 35 and 104 Å. The usual correction of the interpolated phonons, from a finer mesh of k-points, couldn't be had, so they are interpolated plainly, which can put λ a fifth or more off."]}, "run_times": {"this_property": ["r²SCAN single point, 2 runs (9 atoms): 12 s (112 k-points) and 18 s (686 k-points) on 4 vCPUs (Intel Xeon).", "r²SCAN relaxation (9 atoms, 396 k-points, 3 steps): 34 s on 4 vCPUs (Intel Xeon).", "r²SCAN DFPT electron–phonon coupling with its ground state, Boltzmann resistivity and Eliashberg equations, completed despite an imaginary phonon (9 atoms, 128 k-points, 16-point q-mesh, 3,456-point fine k- and q-mesh): 6.1 min on 60 vCPUs (Intel Xeon).", "r²SCAN DFPT electron–phonon coupling with its ground state, Boltzmann resistivity and Eliashberg equations (9 atoms, 360 k-points, 45-point q-mesh, 9,720-point fine k- and q-mesh): 22 min on 60 vCPUs (Intel Xeon).", "Together these used 29 vCPU-hours."]}}